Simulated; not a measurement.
{"formula": "C3H20Cl2N2O5Pt", "space_group": "P-1", "property": "spin–orbit splittings at the band edges", "method": {"name": "r²SCAN with spin–orbit coupling", "program": "dft", "known_error": "In our tests on 11 semiconductors with no atom heavier than tellurium, r²SCAN's split-off energies were typically 5% under the measured ones (in Carrier and Wei, arXiv:cond-mat/0403409), while its gaps are usually too narrow, and its spin splittings have had only one test against measurement (Sakano et al., arXiv:1205.3005)."}, "notes": ["The bands, and so the gap, were made self-consistent with spin–orbit coupling, with no atom moved.", "The crystal has an inversion, which with time reversal keeps every level twofold, so no band's spins are split.", "Coordinates of k are in the reciprocal axes of the conventional cell.", "The remaining notes are on the crystal's structure and ground state.", "In a crystal of molecules, the gap in r²SCAN+rVV10 was typically 35 to 45% narrower than by G₀W₀ in our tests."], "values": {"r²SCAN_gap_without_the_coupling_eV": 2.4, "r²SCAN_gap_with_the_coupling_eV": 2.4, "valence_top_at": "zone-boundary point k = (0.5, 0, 0)", "conduction_bottom_at": "near k = (0.5, 0, 0.33)", "valence_spin_splitting_meV": 0, "valence_spin_splitting_coefficient_α_eV_Å": 0, "conduction_spin_splitting_meV": 0, "conduction_spin_splitting_coefficient_α_eV_Å": 0}, "structure": {"cell": {"a": 6.285, "b": 7.955, "c": 13.052, "alpha": 79.04, "beta": 77.01, "gamma": 73.5}, "sites": [["N", "2i", 0.1517, 0.3348, 0.1941], ["N", "2i", 0.1607, 0.2841, 0.6053], ["H", "2i", 0.0254, 0.2862, 0.1813], ["H", "2i", 0.0287, 0.1467, 0.0468], ["H", "2i", 0.055, 0.0547, 0.6811], ["H", "2i", 0.1273, 0.7949, 0.4013], ["H", "2i", 0.1332, 0.0715, 0.5402], ["H", "2i", 0.2126, 0.3951, 0.1205], ["H", "2i", 0.1608, 0.3584, 0.5303], ["H", "2i", 0.1934, 0.7028, 0.9327], ["H", "2i", 0.2312, 0.1746, 0.8954], ["H", "2i", 0.2653, 0.1219, 0.3071], ["H", "2i", 0.241, 0.4347, 0.9238], ["H", "2i", 0.3557, 0.4479, 0.3663], ["H", "2i", 0.4676, 0.4159, 0.955], ["H", "2i", 0.3818, 0.0902, 0.1715], ["H", "2i", 0.3588, 0.3848, 0.7751], ["H", "2i", 0.2137, -0.0199, 0.9298], ["H", "2i", 0.4756, 0.2292, 0.2344], ["H", "2i", 0.4061, 0.1247, 0.6928], ["H", "2i", 0.4778, 0.118, 0.5532], ["H", "2i", 0.4868, 0.3061, 0.6046], ["Pt", "2i", -0.0031, 0.4734, 0.7083], ["C", "2i", 0.047, 0.1446, 0.6071], ["C", "2i", 0.3306, 0.1842, 0.2292], ["C", "2i", 0.3982, 0.203, 0.6151], ["O", "2i", 0.1088, 0.8141, 0.8987], ["O", "2i", 0.2104, 0.4234, 0.3961], ["O", "2i", 0.2106, 0.3734, 0.8121], ["O", "2i", 0.3077, 0.4666, 0.9771], ["O", "2i", 0.2455, 0.0778, 0.9545], ["Cl", "2i", 0.2462, 0.6935, 0.1918], ["Cl", "2i", 0.235, 0.6486, 0.6154]], "relaxed_in": "r²SCAN+rVV10", "starting_structure": "a measured one from the Crystallography Open Database"}, "ground_state": {"method": "r²SCAN+rVV10", "program": "dft", "energy_above_hull_meV_per_atom": 150, "magnetic_order": "none"}, "notes_on_the_results": {"notes": ["Without the coupling, neither edge is a threefold level that lies clear of the other bands, so no split-off energy is given."]}, "run_times": {"this_property": ["r²SCAN single point, 2 runs (66 atoms): 12 s (18 k-points) and 38 s (72 k-points) on 16 vCPUs (Intel Xeon).", "r²SCAN single point with band energies, 2 runs (66 atoms, 18 k-points): 22 s (bands at 30 k-points) and 28 s (bands at 54 k-points) on 16 vCPUs (Intel Xeon).", "r²SCAN+SOC single point with band energies (66 atoms, 18 k-points, with a search for the band edges over many further k-points): 44 s on 16 vCPUs (Intel Xeon).", "Together these used 38 vCPU-minutes."]}}